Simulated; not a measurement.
{"formula": "SrAg3Bi2", "space_group": "C2/m", "property": "optical response and colour of a metal", "method": {"name": "r²SCAN+rVV10", "program": "dft", "known_error": "In our tests on 21 metals, its reflectance near 633 nm missed the measured one by 4 percentage points in the median, but by 19 to 28 in copper, TiN and AuAl₂, and in an earlier test by 38 in VN."}, "notes": ["The spectrum is that of independent particles, without local fields or spin–orbit coupling. The free electrons' damping isn't calculated, but taken as 0.1 eV. The transitions between bands are smeared by 0.1 eV, and their lifetimes, which would smooth peaks and dips, are left out.", "A reflectance is a flat surface's at normal incidence, and the colour is that of its mirror reflection in daylight. They and ε are means over polarisations. The film is free-standing and has that mean ε, and the sunlight is AM1.5G. The sphere is far smaller than the wavelength, and a value for a range is a mean over photon energy.", "r²SCAN+rVV10 puts the filled d bands of Ag too high, so any transitions from them begin too low, in a true metal by some tenths of an eV.", "The lowest plasmon is taken as the first energy at which ε₁ rises through zero with an ε₂ under 2, or under 5 if that zero is sharp. The strongest peak of energy loss can lie far higher. Over 8 eV ε₁ often grazes zero, so the plasmon can be many eV wide, and another zero could have counted. Its energy hasn't been tested against measurement."], "values": {"unscreened_plasma_energy_of_free_electrons_eV": 2.78, "least_unscreened_plasma_energy_over_polarisations_eV": 1.81, "polarisation_of_plasmon_and_onset": "in the direction in which the crystal conducts best", "lowest_plasmon_eV": 10.64, "interband_onset_eV": null, "reflectance_percent": {"450 nm": 55, "550 nm": 54, "633 nm": 53, "650 nm": 52}, "permittivity_at_633_nm": {"ε1": 6.1, "ε2": 22}, "interband_ε2": {"0.5 eV": 27, "0.75 eV": 21, "1 eV": 17, "1.25 eV": 16, "1.5 eV": 18, "2 eV": 21, "3 eV": 16, "5 eV": 5.2}, "colour_CIELAB": {"L*": 78, "a*": -1, "b*": -1, "C*": 2}, "sunlight_absorbed_by_an_opaque_piece_percent": 49, "daylight_through_a_10_nm_film_percent": 22, "width_of_hyperbolic_range_eV": 0.0, "absorption_of_a_small_sphere_in_water_um2_per_um3": {"400 to 700 nm": 12, "700 to 1350 nm": 4.1}, "mean_interband_ε2_from_800_to_2500_nm": 19}, "structure": {"cell": {"a": 18.18, "b": 4.748, "c": 7.486, "beta": 111.1}, "sites": [["Sr", "4i", 0.1214, 0, 0.1632], ["Ag", "4i", 0.0731, 0, 0.6616], ["Ag", "4i", 0.2971, 0, 0.0898], ["Ag", "4i", 0.3698, 0, 0.4864], ["Bi", "4i", 0.234, 0, 0.6778], ["Bi", "4i", 0.4836, 0, 0.202]], "relaxed_in": "r²SCAN+rVV10", "starting_structure": "a calculated one from the Alexandria database"}, "ground_state": {"method": "r²SCAN+rVV10", "program": "dft", "energy_above_hull_meV_per_atom": 74, "magnetic_order": "none"}, "notes_on_the_results": {"notes": ["The free electrons' plasma energy is 2.78 eV (3.8 at 17° from c, 2.3 along b and 1.8 at 38° from a). The plasmon is given for light polarised in the direction in which the crystal conducts best. That polarisation's ε₁ first rises through zero at 0.72 eV, but with an ε₂ of 36 that is too damped to count as a plasmon. The lowest zero that is sharp, or has little loss, is the plasmon at 10.64 eV.", "Up to 8 eV, the mean ε₂ of the transitions between bands has a local peak of 24 at 1.8 eV. For light polarised in the direction in which the crystal conducts best, the ε₂ of the transitions between bands is already over 1 at 0.3 eV, the lowest energy that is looked at, so no onset is given. A clear window, in which it stays under 1 just above the plasmon, is looked for only where the plasmon lies under 5 eV.", "At 633 nm, by axis, ε is −7.9 + 32i at 24° from c, 9.9 + 16i along b and 16 + 19i at 45° from a. Depending on the polarisation, the reflectance runs from 45 to 65%, a contrast of 21 points by the unrounded values.", "The absorption of a small sphere of it in water has no strong, clear peak between 0.5 and 5 eV, but rises to 100 μm² per μm³ by 5 eV. The sphere's plasmon needs ε₁ near −3.5 and a small ε₂.", "From 1.81 eV to 3.16 eV, ε₁ is negative for one polarisation and positive for another, and that is the widest of several such stretches. But to count as hyperbolic it has to be larger in size than ε₂ in both, and no such range is 0.05 eV wide. Within that stretch it comes nearest at 2.31 eV, where ε is −11 + 18i at 24° from c and 15 + 25i at 45° from a."]}, "run_times": {"this_property": ["r²SCAN+rVV10 single point with independent-particle optics (12 atoms, 243 k-points, 192 bands, k·p interpolation between the k-points): 51 s on 16 vCPUs (AMD EPYC)."]}}